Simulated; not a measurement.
{"formula": "BN", "space_group": "P6_3/mmc", "property": "spin–orbit splittings at the band edges", "method": {"name": "r²SCAN with spin–orbit coupling", "program": "dft", "known_error": "In our tests on 11 semiconductors with no atom heavier than tellurium, r²SCAN's split-off energies were typically 5% under the measured ones (in Carrier and Wei, arXiv:cond-mat/0403409), while its gaps are usually too narrow, and its spin splittings have had only one test against measurement (Sakano et al., arXiv:1205.3005)."}, "notes": ["The bands, and so the gap, were made self-consistent with spin–orbit coupling, with no atom moved.", "The crystal has an inversion, which with time reversal keeps every level twofold, so no band's spins are split.", "The remaining notes are on the crystal's structure and ground state.", "The gap in r²SCAN+rVV10 is typically 20 to 30% too narrow, by our tests."], "values": {"r²SCAN_gap_without_the_coupling_eV": 4.02, "r²SCAN_gap_with_the_coupling_eV": 4.02, "valence_top_at": "K", "conduction_bottom_at": "M", "valence_spin_splitting_meV": 0, "valence_spin_splitting_coefficient_α_eV_Å": 0, "conduction_spin_splitting_meV": 0, "conduction_spin_splitting_coefficient_α_eV_Å": 0}, "measured": ["Measured: band gap 5.97 eV (hexagonal, bulk).", "Measured: band gap 6.0 eV (hexagonal).", "Measured: band gap 6.4 eV (hexagonal, approximate)."], "structure": {"cell": {"a": 2.499, "c": 7.005}, "sites": [["B", "2c", "1/3", "2/3", 0.25], ["N", "2b", 0, 0, 0.25]], "relaxed_in": "r²SCAN+rVV10", "starting_structure": "a calculated one from the Materials Project"}, "ground_state": {"method": "r²SCAN+rVV10", "program": "dft", "energy_above_hull_meV_per_atom": 14, "magnetic_order": "none"}, "notes_on_the_results": {"notes": ["Without the coupling, neither edge is a threefold level that lies clear of the other bands, so no split-off energy is given.", "The remaining notes are on the crystal's structure and ground state.", "The crystal lies 14 meV per atom above another structure of this formula, a measured one (COD 9008997) in space group P6_3/mmc too but with its atoms arranged differently."]}, "run_times": {"this_property": ["r²SCAN single point, 2 runs (4 atoms): 1 s (324 k-points) and 2 s (1,350 k-points) on 4 vCPUs.", "r²SCAN single point with band energies, 3 runs (4 atoms, 324 k-points): from 1 s (bands at 14 k-points) to 2 s (bands at 33 k-points) on 4 vCPUs (AMD EPYC), summing to 5 s.", "r²SCAN+SOC single point with band energies (4 atoms, 324 k-points, with a search for the band edges): 6 s on 4 vCPUs (AMD EPYC).", "Together these used 56 vCPU-seconds."]}}